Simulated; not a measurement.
{"formula": "ZnS", "space_group": "R3m", "property": "surface energy and band edges", "of": {"face": "(1 1 -2 0)", "termination": "ZnS, with ZnS at 1.90 Å beneath it as cut"}, "method": {"name": "r²SCAN on a slab, with HSE06 for the band edges that are marked so", "program": "dft", "known_error": "In our tests on ten faces, ionisation energies were on average 0.4 eV off in HSE06 and 0.8 in r²SCAN, and up to 1.1 and 1.7 too low (MgO), and seven faces' affinities 0.3 and 0.4 eV off on average, and up to 0.9 and 1.2; the surface energy is untested."}, "notes": ["The cut breaks 9.7 Zn–S (2.33 Å) bonds per nm², for the two new faces together.", "The slab is bare and stoichiometric. A learned potential (PET-OMat) chose its cut and starting positions, from which r²SCAN relaxed it, with its middle held. A reconstruction may have been missed.", "The remaining notes are on the crystal's structure and ground state.", "The gap in r²SCAN is typically 20 to 30% too narrow, by our tests."], "structure": {"cell": {"a": 3.807, "c": 46.802}, "sites": [["Zn", "3a", 0, 0, 0], ["Zn", "3a", 0, 0, 0.1334], ["Zn", "3a", 0, 0, 0.2667], ["Zn", "3a", 0, 0, 0.4001], ["Zn", "3a", 0, 0, 0.5335], ["S", "3a", 0, 0, 0.0499], ["S", "3a", 0, 0, 0.1833], ["S", "3a", 0, 0, 0.3166], ["S", "3a", 0, 0, 0.45], ["S", "3a", 0, 0, 0.5834]], "relaxed_in": "r²SCAN", "starting_structure": "a measured one from the Crystallography Open Database", "slab": {"atoms": 90, "thickness_A": 17.1, "surface_cell": {"a": 6.59, "b": 15.75, "gamma": 82.0}}}, "values": {"surface_energy_J_per_m2": 0.51, "ionisation_energy_eV": 6.3, "electron_affinity_eV": 3.54, "ionisation_energy_hse06_eV": 6.75, "electron_affinity_hse06_eV": 3.32, "gap_at_face_eV": 2.76, "tensile_surface_stress_averaged_over_directions_N_per_m": 0.2, "outer_atoms_move_out_from_slab_middle_A": {"S": 0.12, "Zn": -0.43}}, "measured": ["Measured on ZnS (phase not stated): electron affinity 3.8 eV.", "Measured on ZnS (zincblende, F-43m): electron affinity 3.9 eV.", "Measured on ZnS (cubic, F-43m): electron affinity 3.9 eV (298 K).", "Measured on ZnS (phase not stated): ionisation energy 7.5 eV (photothreshold).", "Measured on ZnS (phase not stated): ionisation energy 7.6 eV.", "Measured on ZnS (phase not stated): ionisation energy 7.5 eV."], "ground_state": {"method": "r²SCAN", "program": "dft", "energy_above_hull_meV_per_atom": 0, "magnetic_order": "none"}, "run_times": {"this_property": ["The learned potential PET-OMat, first guess at the structure, which DFT may not use (10 atoms): 9 s on 4 vCPUs (AMD EPYC).", "The learned potential PET-OMat, screening and relaxations of candidate slabs, 4 runs (at most 128 atoms): from 87 s (1 face) to 5.5 min (14 faces) on 16 vCPUs, summing to 10 min.", "r²SCAN relaxation in a fixed cell, 8 runs (cell with vacuum): from 62 s (40 atoms, 5 k-points, 3 steps) to 43 min (120 atoms, 6 k-points, 4 steps) on 16 vCPUs, summing to 1.9 h.", "r²SCAN single point, 20 runs: from 28 s (80 atoms, 2 k-points, cell with vacuum) to 12 min (120 atoms, 6 k-points, cell with vacuum) on 16 vCPUs, summing to 84 min.", "r²SCAN single point, 6 runs: from 11 s (10 atoms, 104 k-points) to 60 s (40 atoms, 4 k-points, cell with vacuum) on 4 vCPUs (AMD EPYC), summing to 2.8 min.", "r²SCAN single point, 2 runs (120 atoms, 32 k-points, cell with vacuum): 12 to 16 min each on 32 vCPUs.", "r²SCAN single point with band energies, 4 runs (cell with vacuum): from 3.6 min (60 atoms, 12 k-points, bands at 21 k-points) to 27 min (120 atoms, 6 k-points, bands at 14 k-points) on 16 vCPUs (AMD EPYC), summing to 68 min.", "r²SCAN single point with band energies, 2 runs (10 atoms, bands at 1 k-point): 3 s (49 k-points) and 4 s (64 k-points) on 4 vCPUs (AMD EPYC).", "HSE06 single point, 5 runs: from 29 s (10 atoms, 64 k-points) to 35 min (80 atoms, 2 k-points, cell with vacuum) on 16 vCPUs (AMD EPYC), summing to 78 min.", "Together these used 110 vCPU-hours.", "These runs were for 6 cuts of its faces together."]}}